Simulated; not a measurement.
{"formula": "Na3Ti2VTe6", "space_group": "C2/m", "property": "refractive index and optical absorption", "method": {"name": "r²SCAN+rVV10 by independent particles, moved to HSE06's gap, without excitons, local fields, phonons or spin–orbit coupling", "program": "dft", "known_error": "In our test on PbTe, whose gap spin–orbit coupling nearly closes, this method falsely made it a solar cell of 28% efficiency."}, "notes": ["Spin–orbit coupling, which is left out, may change the gap and this spectrum.", "HSE06 can open a false gap in a magnetic chalcogenide, pnictide or intermetallic compound of V, Cr, Fe, Co or Ni that is really a metal, or make a real gap far too wide: in one of our tests three times the measured one.", "The onsets share the error of HSE06's gap. In our tests on 44 magnetic insulators of 3d metals, HSE06 missed the measured gap, mostly an edge of absorption, by 0.7 eV on average, and was usually too wide.", "Coordinates of k are in the reciprocal axes of the conventional cell.", "The remaining notes are on the crystal's structure and ground state.", "The ground state's two gaps alone don't show whether spin–orbit coupling has inverted the bands.", "r²SCAN+rVV10 can choose the wrong magnetic order, or give one to a crystal that really has none."], "caution": "Some of these results are doubtful; see the notes after them.", "values": {"refractive_index_at_long_wavelengths": 3.54, "electronic_permittivity": 12.5, "refractive_index_at_589_nm": 3.11, "refractive_index_at_589_nm_by_polarisation": {"nearly perpendicular to the bc plane": 3.03, "along b": 3.01, "at 7° from c": 3.32}, "birefringence_at_long_wavelengths": 1.113, "birefringence_at_589_nm": 0.313, "abbe_number": null, "onset_of_direct_absorption_at_1_per_μm_eV": 0.68, "onset_above_band_gap_eV": 0.25, "onset_of_direct_absorption_at_10_per_μm_eV": 1.06, "direct_absorption_at_589_nm_per_μm": 17, "efficiency_of_an_ideal_solar_cell_0.5_μm_thick_by_direct_absorption_percent": 9.9}, "structure": {"cell": {"a": 6.946, "b": 12.202, "c": 7.808, "beta": 107.36}, "sites": [["Na", "2a", 0, 0, 0], ["Na", "4g", 0, 0.3244, 0], ["Ti", "4h", 0, 0.1492, 0.5], ["V", "2d", 0, 0.5, 0.5], ["Te", "4i", 0.2484, 0, 0.7282], ["Te", "8j", 0.2336, 0.3305, 0.7058]], "relaxed_in": "r²SCAN+rVV10", "starting_structure": "a calculated one from the Alexandria database"}, "ground_state": {"method": "r²SCAN+rVV10", "program": "dft", "energy_above_hull_meV_per_atom": 0, "magnetic_order": "ferromagnetic", "kind_of_order_is_decided_in_this_method": false}, "notes_on_the_results": {"notes": ["Spin–orbit coupling takes much of r²SCAN+rVV10's gap, so this spectrum, which lacks it, may be far from the real one.", "Every transition is moved up by 0.38 eV, which makes the least direct gap 0.64 eV, as in HSE06. The band gap in HSE06 is 0.43 eV, and without phonons nothing is absorbed between the two.", "The transition across r²SCAN+rVV10's least direct gap, at the zone-boundary point k = (0, 1, 0), is weak: its Kane energy 2|p|²/m is 0.14 eV, as a mean over polarisations. The first transition at that point whose mean Kane energy is 1 eV or more lies 2.31 eV higher.", "Some polarisation reaches 1 per μm at 0.65 eV, and at 0.98 eV all of them do, a spread of 0.33 eV. The first polarisation lies nearly perpendicular to the bc plane and the last nearly perpendicular to the ab plane, 76° apart.", "Up to 8 eV, the mean ε₂, smoothed by 0.1 eV, has peaks of 8.2 at 1.5 eV, 9.0 at 3.6 eV and 7.1 at 6.8 eV.", "Light of 589 nm lies above the direct gap, so the index there is the real part of a complex one, which we haven't tested and which can change fast with the wavelength. The mean index rises by 0.1732 from 656 to 486 nm, for an Abbe number of 12.2, which doesn't count, since the crystal absorbs at or near those wavelengths.", "Sunlight (AM1.5G) offers 66.8 mA/cm² above the band gap of 0.43 eV, of which a film 500 nm thick on a mirror, with no reflection at its front, absorbs 60.3 by direct transitions. With only the radiative loss of a perfect absorber with that gap, a film's efficiency would be 9.9%. That is as uncertain as the absorption near the edge.", "The shift exceeds the gap that it corrects, so the strength of the absorption near the edge is uncertain. Where that absorption is strong, the index is uncertain too, even at long wavelengths. In a magnet one shift for all transitions is crude, and those within an ion's own shell, which colour many such crystals, are missing. If p, d or f levels of Te form a band edge, spin–orbit coupling mixes them, which can brighten a weak or forbidden transition, though not one that parity forbids, and can shrink the spread between polarisations.", "The remaining notes are on the crystal's structure and ground state.", "The magnetic order is undecided, since the lowest states are too close to rank with confidence.", "Calculated moments can open a gap as narrow as this crystal's in one that is really a metal, as r²SCAN's do in TaSe₂, though a real gap may also be wider."]}, "run_times": {"this_property": ["HSE06 single point with band energies, 5 runs (12 atoms, 3×3×3 k-mesh, spin-polarised): from 38 s (bands at 6 k-points) to 2.0 min (bands at 10 k-points) on 16 vCPUs, summing to 6.7 min.", "PBEsol+U single point, 2 runs (12 atoms, 12 k-points, spin-polarised): 14 to 22 s each on 4 vCPUs (Intel Xeon).", "PBEsol+U search for the lowest filling of the orbitals (12 atoms, 12 k-points, spin-polarised, light settings): 3.2 min on 4 vCPUs (Intel Xeon).", "r²SCAN+rVV10 single point with independent-particle optics (12 atoms, 160 k-points, 80-point k-mesh for the optics, 155 bands, k·p interpolation between the k-points, spin-polarised): 75 s on 16 vCPUs (Intel Xeon).", "r²SCAN+rVV10 single point with independent-particle optics (12 atoms, 160 k-points, 1 k-point for the optics, 31 empty bands, spin-polarised): 94 s on 16 vCPUs (Intel Xeon).", "Together these used 2.8 vCPU-hours."]}}